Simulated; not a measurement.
{"formula": "MnSb4O12", "space_group": "P1", "property": "orbital make-up of the electronic states", "method": {"name": "r²SCAN+U (U = 1.7 eV on Mn), with Löwdin's projections of the states", "program": "our DFT code", "known_error": "In our tests on eleven compounds of Cr to Ni, VASP's U, which acts on other orbitals than our DFT code's, gave the d states 1 to 9 points more of the valence edge, in one made the lowest empty state another band's, and moved the d states' centre up by up to 0.4 eV and the anion's p down by up to 0.6 in the five where those were compared, while another choice of orbitals often changes a share by 10 to 60% of itself."}, "notes": ["Our DFT code projects the states on free atoms' orbitals, made orthogonal by Löwdin's method, and our own script averages over energy, so counts and shares are approximate.", "A shell's centre is the mean energy of the middle 80% of its filled states, over all its element's atoms, and its marks are the means around their 10% and 90% points. Its count includes its share of the bonds, so a formally empty shell has one too.", "What a shell has below the lowest energy that is counted, as in the 2s bands of N, O and F, is left out, so its count can be short.", "Energies are from the valence-band top, and states are counted down to −12 eV, or −17 for Sb 5s. A shell may have gaps between its marks, so its centre is a mean and needn't be a level. Weight in a distant band can pull a mark far out, and the centre too.", "The U lowers the filled states of the shell that it acts on and raises the empty ones, so these figures depend on its size.", "The shares of the highest filled and the lowest empty state are means over any states that are degenerate with them. Those within 0.3 eV can differ, since a flatter band nearby can outweigh that state.", "The rest of the states lies in shells that aren't named, such as most elements' outer s, or in no orbital, as between the atoms. Most metals' empty p shells aren't projected on, so their neighbours' counts and shares take in part of that weight.", "These states are calculated without spin–orbit coupling, which would split Sb 5p.", "The remaining notes are on the crystal's structure and ground state.", "In our tests on oxides, the gap in r²SCAN with a U missed measured ones by 0.5 eV on average, and was about as often too wide as too narrow.", "r²SCAN+U can choose the wrong magnetic order, or give one to a crystal that really has none."], "values": {"filled_shells": {"Mn 3d": {"electrons_per_atom": 4.8, "centre_eV": -4.39, "lower_mark_eV": -6.6, "upper_mark_eV": -1.9}, "Sb 5s": {"electrons_per_atom": 0.7, "centre_eV": -8.47, "lower_mark_eV": -10.3, "upper_mark_eV": -4.5}, "Sb 5p": {"electrons_per_atom": 1.1, "centre_eV": -5.11, "lower_mark_eV": -7.7, "upper_mark_eV": -2.4}, "O 2p": {"electrons_per_atom": 5.0, "centre_eV": -2.8, "lower_mark_eV": -6.6, "upper_mark_eV": -0.5}}, "shares_within_0.3_eV_of_the_valence_band_top_percent": {"O 2p": 97, "Sb 5p": 1, "Mn 3d": 1, "the rest": 2}, "shares_within_0.3_eV_of_the_conduction_band_bottom_percent": {"Mn 3d": 47, "O 2p": 41, "Sb 5s": 3, "Sb 5p": 2, "the rest": 7}, "shares_of_the_highest_filled_state_percent": {"O 2p": 97, "Sb 5p": 1, "the rest": 1}, "shares_of_the_lowest_empty_state_percent": {"Mn 3d": 45, "O 2p": 38, "Sb 5s": 6, "Sb 5p": 3, "the rest": 8}}, "structure": {"cell": {"a": 4.995, "b": 5.426, "c": 7.442, "alpha": 95.66, "beta": 90.75, "gamma": 90.9}, "sites": [["Mn", "1a", -0.0003, 0.0006, 0.0001], ["Sb", "1a", 0.0006, 0.3882, 0.3203], ["Sb", "1a", 0.4939, 0.8562, 0.7846], ["Sb", "1a", 0.5072, 0.8647, 0.3096], ["Sb", "1a", 0.9879, 0.3901, 0.789], ["O", "1a", 0.1522, 0.379, 0.562], ["O", "1a", 0.1692, 0.7032, 0.8907], ["O", "1a", 0.1744, 0.05, 0.2238], ["O", "1a", 0.285, 0.1589, 0.8849], ["O", "1a", 0.3128, 0.5575, 0.2323], ["O", "1a", 0.3544, 0.8856, 0.5512], ["O", "1a", 0.6519, 0.5333, 0.7379], ["O", "1a", 0.661, 0.8595, 0.0447], ["O", "1a", 0.6871, 0.185, 0.3682], ["O", "1a", 0.8226, 0.6941, 0.3755], ["O", "1a", 0.8353, 0.0385, 0.7666], ["O", "1a", 0.8841, 0.3243, 0.047]], "relaxed_in": "r²SCAN+U (U = 1.7 eV on Mn)", "starting_structure": "a calculated one from the Materials Project"}, "ground_state": {"method": "r²SCAN+U", "program": "our DFT code", "energy_above_hull_meV_per_atom": 50, "magnetic_order": "antiferromagnetic"}, "run_times": {"this_property": ["Our DFT code, r²SCAN+U single point with density of states (34 atoms, 4×4×4 k-mesh, 576-point k-mesh for the density of states, spin-polarised): 6.2 min on 16 vCPUs (AMD EPYC)."]}}